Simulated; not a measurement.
{"formula": "C13H13NO2", "space_group": "P2_1", "property": "effective masses", "method": {"name": "r²SCAN+rVV10 without spin–orbit coupling or phonons, as the bare bands' conductivity masses, averaged over each edge's carriers at 300 K", "program": "The DFT code and BoltzTraP2 26.3.1"}, "notes": ["A carrier's mass is the harmonic mean over directions.", "The distance to the next band is the least at one k-point, among the states within 0.1 eV of the edge.", "Values are capped at 50 mₑ. A heavier mass is only rough, and the interpolation's noise can make it far too light.", "Coordinates of k are in the reciprocal axes of the conventional cell.", "The remaining notes are on the crystal's structure and ground state.", "In a crystal of molecules, the gap in r²SCAN+rVV10 was typically 35 to 45% narrower than by G₀W₀ in our tests."], "caution": "Some of these results are doubtful; see the notes after them.", "values": {"electron_mass_mₑ": 2.1, "electron_masses_by_direction_mₑ": {"along b": 0.91, "at 21° from a": 4.5, "at 4° from [101]": 12}, "electron_density_of_states_mass_mₑ": 2.9, "effective_density_of_conduction_states_at_300_K_per_cm3": 1.3e+20, "conduction_bottom_at": "zone-boundary point k = (0.5, 0, 0)", "distance_to_the_next_conduction_band_eV": 0.04, "hole_mass_mₑ": 4.3, "hole_masses_by_direction_mₑ": {"along a": 2.0, "along b": 5.1, "normal to the ab plane": "over 50"}, "hole_density_of_states_mass_mₑ": 3.9, "effective_density_of_valence_states_at_300_K_per_cm3": 1.9e+20, "valence_top_at": "Γ", "distance_to_the_next_valence_band_eV": 0.18}, "structure": {"cell": {"a": 7.421, "b": 5.331, "c": 13.359, "beta": 94.79}, "sites": [["C", "2a", 0.009, 0, 0.106], ["C", "2a", 0.0164, 0.2946, 0.833], ["C", "2a", 0.1236, 0.6268, 0.1912], ["C", "2a", 0.1277, 0.4481, 0.6385], ["C", "2a", 0.154, 0.4523, 0.537], ["C", "2a", 0.1768, 0.0389, 0.0697], ["C", "2a", 0.2023, 0.2542, 0.6985], ["C", "2a", 0.2532, 0.2627, 0.4948], ["C", "2a", 0.2908, 0.6659, 0.1547], ["C", "2a", 0.3021, 0.0669, 0.6571], ["C", "2a", 0.3208, 0.8747, 0.0946], ["C", "2a", 0.3286, 0.0701, 0.5551], ["C", "2a", 0.3537, 0.0774, 0.3479], ["H", "2a", 0.0498, 0.595, 0.6708], ["H", "2a", 0.1008, 0.6308, 0.9128], ["H", "2a", 0.1019, 0.4676, 0.2392], ["H", "2a", 0.0968, 0.6008, 0.4889], ["H", "2a", 0.1977, 0.2023, 0.0239], ["H", "2a", 0.2859, 0.8997, 0.361], ["H", "2a", 0.3573, 0.9161, 0.7047], ["H", "2a", 0.3413, 0.1175, 0.2678], ["H", "2a", 0.4006, 0.5352, 0.1734], ["H", "2a", 0.4051, 0.9211, 0.5238], ["H", "2a", 0.4046, 0.3561, 0.8953], ["H", "2a", 0.4964, 0.0624, 0.3754], ["H", "2a", 0.5058, 0.0901, 0.0306], ["O", "2a", 0.1876, 0.2486, 0.8013], ["O", "2a", 0.2676, 0.2806, 0.3942], ["N", "2a", 0.4888, 0.9137, 0.0578]], "relaxed_in": "r²SCAN+rVV10", "starting_structure": "a measured one from the Crystallography Open Database"}, "ground_state": {"method": "r²SCAN+rVV10", "program": "dft", "energy_above_hull_meV_per_atom": 205, "magnetic_order": "none"}, "notes_on_the_results": {"notes": ["Holes, whose edge lies at Γ: 2.02 mₑ along a, 5.09 along b and 77 normal to the ab plane, with a harmonic mean of 4.26. Their density-of-states mass, with all bands and valleys, is 3.92 mₑ. At the edge's own wavevector, the next band lies 0.30 eV lower. Among the states within 0.1 eV of the edge, that vertical distance falls to about 0.18 eV."], "on_the_method": {"known_error": "We have no test on crystals of molecules or on bands as narrow as its holes', whose masses depend strongly on the functional, and whose real carriers often hop as small polarons."}}, "run_times": {"this_property": ["r²SCAN+rVV10 single point with band energies, 5 runs (58 atoms, 18 k-points): from 19 s (bands at 39 k-points) to 2.4 min (bands at 320 k-points) on 16 vCPUs (AMD EPYC), summing to 8.1 min.", "BoltzTraP2, band interpolation and Boltzmann transport (58 atoms, 5 bands, 474 irreducible k-points): 4 s on 4 vCPUs (AMD EPYC).", "Together these used 2.2 vCPU-hours."]}}